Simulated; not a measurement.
{"formula": "NaP15", "space_group": "P-1", "property": "point defect", "of": {"defect": "Na vacancy"}, "method": {"name": "r²SCAN+rVV10 supercell at one k-point, searched from several starting structures in PBEsol, corrected for its size, and set against HSE06's band edges", "program": "VASP 6.6.1, with our DFT code for the band edges and the permittivity, and pydefect 0.10.1 for the correction"}, "notes": ["Charges from +3 to −1 were calculated, in a supercell of 64 atoms whose images lie 9.7 Å apart. There, at one mean-value k-point, away from Γ, VASP relaxed eleven defect structures with PBEsol, and then, with r²SCAN+rVV10, the best at each charge that the defect held. A relaxation stops, often at its first step in the second functional, once it is predicted to gain under 4 meV more in the first or 8 meV in the second, and that gain is counted. One that runs out of steps may have up to 50 meV left. The size correction (after Kumagai and Oba) uses a static permittivity of 7.7 to 11.4 by axis.", "The remaining notes are on the crystal's structure and ground state.", "The gap in r²SCAN+rVV10 is typically 20 to 30% too narrow, by our tests."], "caution": "Some of these results are doubtful; see the notes after them.", "values": {"stable_charges": null, "transition_levels": null, "formation_energy_with_fermi_level_at_valence_band_top_eV": null, "formation_energy_with_fermi_level_in_mid_gap_eV": null}, "structure": {"cell": {"a": 6.965, "b": 9.101, "c": 11.546, "alpha": 92.58, "beta": 100.03, "gamma": 106.96}, "sites": [["Na", "2i", 0.2109, 0.2113, 0.4985], ["P", "2i", 0.0122, 0.3392, 0.9037], ["P", "2i", 0.0221, 0.4446, 0.3361], ["P", "2i", 0.0193, 0.9013, 0.1614], ["P", "2i", 0.1073, 0.9133, 0.3515], ["P", "2i", 0.1054, 0.758, 0.7959], ["P", "2i", 0.2147, 0.5945, 0.2312], ["P", "2i", 0.2582, 0.4796, 0.6703], ["P", "2i", 0.2859, 0.8635, 0.6662], ["P", "2i", 0.3074, 0.9883, 0.0942], ["P", "2i", 0.3119, 0.4533, 0.8631], ["P", "2i", 0.3382, 0.6885, 0.9326], ["P", "2i", 0.3487, 0.8082, 0.3556], ["P", "2i", 0.3765, 0.2377, 0.1354], ["P", "2i", 0.4656, 0.0804, 0.7726], ["P", "2i", 0.4937, 0.7152, 0.6716]], "relaxed_in": "r²SCAN+rVV10", "starting_structure": "a calculated one from the Materials Project"}, "ground_state": {"method": "r²SCAN+rVV10", "program": "our DFT code", "energy_above_hull_meV_per_atom": 0, "magnetic_order": "none"}, "notes_on_the_results": {"notes": ["The band edges are HSE06's, by our DFT code, 2.0 eV apart. Aligned by the mean electrostatic potential, HSE06's valence-band top lies 0.26 eV below r²SCAN+rVV10's, and its conduction-band bottom 0.24 eV above r²SCAN+rVV10's, whose gap is 1.54 eV with the supercell's settings. Unless it is said below, a deep level stays put while those edges move, so its depth changes by that edge's shift.", "The defect's levels aren't settled, since at a charge of +3 the whole cell rearranged. Started from the same rearrangement, the perfect supercell gains nothing that matters in PBEsol, so the rearrangement is the defect's own, and reaches too far for this cell.", "The study goes on without counting those runs of the defect, so none of the numbers below is settled. That leaves no calculated state at a charge of +3, though one there may be stable. It may lie far lower, so any formation energy below may be far too high, and any charge beyond those that were calculated is a guess. As the Fermi level rises through the gap, the defect's charge goes from 0 to −1. (0/−1) is shallow: no deeper state of its hole was found, and a hydrogen-like model with a calculated band mass of 1.4 free-electron masses binds it by roughly 0.22 eV.", "At a charge of −1, its 7 nearest P (at first 2.96 to 3.50 Å away) move by under 0.05 Å on average.", "Formation energy, not settled: 0.66 eV with the Fermi level in mid-gap (1.46 eV at the valence-band top and −0.36 eV at the conduction-band bottom), under the conditions of growth that favour the defect most, with a chemical potential, counted from the element at 0 K, of −1.65 eV for Na, in equilibrium with elemental P. Under the conditions that favour it least, it costs 0.28 eV more. Where the energy is below zero, the defect would form until it had moved the Fermi level.", "At a charge of +3 at least one starting structure didn't settle, or rearranged the whole cell, and is left out.", "These further numbers aren't settled. A state at a charge of +3 isn't counted, since the whole cell rearranged. If it is counted, then by r²SCAN+rVV10's own states, at +3 and −1, the uncounted state at a charge of +3 misses being stable by 0.81 eV. A carrier in a wide orbital is counted from its band edge there, and moves with it from r²SCAN to HSE06. The energy of so spread a hole depends on the cell. At its one k-point, the perfect crystal's highest filled level lies 0.03 eV below the valence-band top."], "on_the_method": {"known_error": "This sort of defect wasn't checked systematically, but donors' levels deeper than 0.1 eV were 0.4 eV from measured ones on average, and anion vacancies' 0.6 eV; formation energies were 0.5 eV off for Schottky and Frenkel pairs, nearly all in halides, and a like calculation of neutral oxygen vacancies was 0.8 eV off."}}, "run_times": {"this_property": ["Our DFT code, r²SCAN single point, 2 runs (32 atoms): 8 s (18 k-points) and 24 s (72 k-points) on 16 vCPUs (AMD EPYC).", "Our DFT code, r²SCAN single point with band energies, 3 runs (32 atoms, 18 k-points): from 15 s (bands at 30 k-points) to 31 s (bands at 96 k-points) on 16 vCPUs (AMD EPYC), summing to 71 s.", "Our DFT code, HSE06 single point with band energies (32 atoms, 18 k-points, bands at 5 k-points): 4.5 min on 32 vCPUs (Intel Xeon).", "Our DFT code, r²SCAN single point with band energies (32 atoms, 30 k-points, bands at 4 k-points): 16 s on 16 vCPUs (Intel Xeon).", "Our DFT code, r²SCAN DFPT Γ-point phonons, permittivity and Born charges with their ground state (32 atoms, 24 k-points, further k-points of its own for the field's response): 4.3 min on 16 vCPUs (Intel Xeon).", "pydefect, finite-size charge corrections, 11 runs: 2 to 3 s each on 4 vCPUs (AMD EPYC), summing to 25 s.", "Its runs, timed or not, include those on the perfect crystal, and any on an element, but not those behind its hull of competing phases."]}}